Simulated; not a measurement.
{"formula": "NiHfON", "space_group": "P2_1/m", "property": "electric field gradients and quadrupole couplings", "method": {"name": "r²SCAN", "program": "our DFT code", "known_error": "In our tests on 74 crystals, none a known magnet or with a U, 83 quadrupole couplings lay typically 10% from the measured ones, but small ones can be far off, and in four salts with nearly degenerate d orbitals Fe's Mössbauer splittings were mostly 1.6 to 3 times too large."}, "notes": ["The gradients are for atoms at rest. Vzz is the tensor's principal value of largest size. A coupling is the size of eQVzz/h, for the isotope's tabulated quadrupole moment Q (Stone, IAEA, INDC(NDS)-0833, 2021).", "Spin–orbit coupling is left out, which can move the gradients at and beside Hf. In our tests it moved some heavy elements' by next to nothing, and Bi's in Bi₂Se₃ by over half.", "The gradient at Ni is less sure than the known error says. In our repeats of gradients over 0.3 × 10²¹ V/m² that passed our other checks, our DFT code's and VASP's sizes differed by over a quarter at 17 of 48 sites of Ni and 12 of 44 of Ir, against 4% of all others.", "The gradients are those of the magnetic state, whose order, uneven filling of the orbitals or slight distortion can give a site a gradient or an asymmetry that the structure's symmetry forbids. Where it makes a site's atoms differ, the largest is given. An NQR line leaves out the hyperfine field of that order, which would split it."], "caution": "Some of these results are doubtful; see the notes after them.", "structure": {"cell": {"a": 3.13, "b": 3.428, "c": 7.808, "beta": 90.44}, "sites": [["Ni", "2e", 0.2473, 0.25, 0.0634], ["Hf", "2e", 0.7545, 0.25, 0.6668], ["O", "2e", 0.2504, 0.25, 0.4885], ["N", "2e", 0.7482, 0.25, 0.2065]], "relaxed_in": "r²SCAN", "starting_structure": "a calculated one from the Open Quantum Materials Database"}, "values": {"sites": {"Ni": {"Vzz_1e21_V_per_m2": -6.12, "asymmetry": 0.54, "isotope": "61Ni", "quadrupole_coupling_size_MHz": 24.0, "highest_NQR_line_MHz": 12.5}, "Hf": {"Vzz_1e21_V_per_m2": 8.4, "asymmetry": 0.43, "isotope": "177Hf", "quadrupole_coupling_size_MHz": 685, "highest_NQR_line_MHz": 144}, "O": {"Vzz_1e21_V_per_m2": 4.72, "asymmetry": 0.21, "isotope": "17O", "quadrupole_coupling_size_MHz": 2.92, "highest_NQR_line_MHz": 0.869}, "N": {"Vzz_1e21_V_per_m2": 2.36, "asymmetry": 0.45, "Vzz_axis": "at 40° to its shortest bond (to Ni)", "isotope": "14N", "quadrupole_coupling_size_MHz": 1.17, "highest_NQR_line_MHz": 1.01}}}, "ground_state": {"method": "r²SCAN", "program": "our DFT code", "energy_above_hull_meV_per_atom": 504, "magnetic_order": "antiferromagnetic"}, "notes_on_the_results": {"notes": ["By Löwdin's projections, N's p orbital along the axis of Vzz holds 1.36 electrons, and the two across it 1.47 each on average. These counts move charge from anions to cations, so they compare only between sites with like neighbours, and to about 0.03 electron. In our tests an imbalance of under 0.2 electron followed the gradient poorly.", "At Ni, Hf and O, a coarser mesh of k-points may change the gradient by up to a quarter, or by 0.04 × 10²¹ V/m² where it is small.", "The remaining notes are on the crystal's structure and ground state.", "The crystal's structure is within 0.1 Å of space group Pmmn.", "The crystal's relaxation began in space group P4/nmm with 8 atoms in the primitive cell, and didn't keep that symmetry.", "DFT often gives a metal weak moments that the real one lacks, so this one's may not be real.", "Against the structure on which the magnetic orders were first compared, the lowest one's relaxation strains the crystal by up to 4.8% and shifts atoms by up to 0.50 Å."]}, "run_times": {"this_property": ["Our DFT code, r²SCAN single point with electric field gradients, 2 runs (16 atoms, spin-polarised): 49 s (540 k-points) and 89 s (1,144 k-points) on 16 vCPUs (AMD EPYC).", "Our DFT code, r²SCAN single point (16 atoms, 540 k-points, spin-polarised): 60 s on 16 vCPUs (AMD EPYC).", "Together these used 53 vCPU-minutes."]}}